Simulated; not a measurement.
{"subject": "Segregation of C as an interstitial to the coincidence interface of Si-terminated CoSi2(111) with Ru(0001)", "series": ["Guests as interstitials at the coincidence interface of Si-terminated CoSi2(111) with Ru(0001), in which the guest changes", "C as an interstitial at the interfaces of CoSi2 (fluorite), in which the other material or the faces that meet changes"], "method": "Plane-wave PAW r²SCAN, at a cutoff of 510 eV, with no spin–orbit coupling, zero-point energy or entropy. The periodic cell has 157 sites and one guest for every 0.86 nm² of the interface, 9.9 Å from its images. Its size is fixed, and its second interface, whose atoms are held, is 15.3 Å away across the CoSi2. The learned potential PET-MAD proposed forms at the interface from 66 starts. r²SCAN relaxed 6 of those forms, mostly the likeliest to be lowest. The perfect crystal, in a cell of 96 sites, was searched likewise. The potential also started the guest on the host's sites, with that atom pushed into a hole or onto the face, and in further holes. Forms that DFT found lower from those are included. Throughout, the perfect crystal included, the guest is an added atom. It may prefer another sort of site, which isn't compared here. A guest beside a vacancy wasn't tried, and a large one may lie lower there. Nor was it tried on the sites of the Ru or inside that, where it may lie lower. Relaxations ran to 0.015 eV/Å, looser than the program's default, on 4 k-points with a Gaussian smearing of 0.25 eV. Each energy is a single point on 27 k-points, at a smearing of 0.15 eV, with a search for lower electronic states, extrapolated to no smearing. In those the program solves a few k-points and interpolates to the rest, which isn't its default, and the search's trials take a coarser mesh. The other cells' meshes are about as dense. The other methods are such single points on r²SCAN's lowest structures, scaled to their own volume of CoSi2: PBEsol (390 eV, lengths × 0.9993) and RPBE (390 eV, lengths × 1.0144). Neighbours are an element's atoms up to 1.25 times as far as its nearest. A segregation energy is a form's energy less that of the guest's lowest form in the perfect crystal, so a negative one means that the interface binds it. Whether the guest would dissolve or precipitate isn't tested.", "known_errors": "In our tests on 6 cases at interfaces, twice the area moved the lowest segregation energy by 0.04 eV on average (8% of the mean size, and at most 0.11 eV), and the change in the work of separation by 0.07 eV on average (8% of the mean size, and at most 0.18 eV). Harder searches on other potentials found a form over 0.05 eV lower, in the bulk or at the interface, in none of 20 random cases, and on the faces in 4 of 20. None of those tests had a compound wire or SiO2. An added guest in a conducting compound has many forms. ", "lab_check": "Too few measurements could be compared to pass or fail our segregation energies at interfaces. Against the only one, a loosely measured enthalpy at Al's interface with Al₂O₃, r²SCAN bound the guest too weakly, by 57% of the measured size.", "clean_interface": {"method": "r²SCAN", "surface_cells_of_wire_and_partner": [7, 13], "angle_between_their_shortest_lattice_vectors_deg": 5.2, "wire_strain_percent": 0, "partner_principal_strains_percent": [2.0, 2.0], "wire_thickness_A": 15.3, "partner_thickness_A": 8.5, "wire_atoms_in_a_full_layer": 21, "wire_atoms_added_at_the_interface": 0, "wires_outer_layers": [{"atoms": 21, "spacing_from_the_partners_first_layer_A": 2.6}], "pairs_across_the_interface": {"Co-Ru": {"shortest_A": 2.7, "within_3.26_A": {"pairs_per_nm2": 17.5, "mean_A": 2.77}}, "Si-Ru": {"shortest_A": 2.28, "within_3.08_A": {"pairs_per_nm2": 29.2, "mean_A": 2.61}}}, "a_layer_of_the_wire": "It has 3 planes, over which its values are means. The outermost plane is 1.89 Å from the partner's first layer.", "work_of_separation_J_m2": 3.85, "work_of_parting_one_layer_within_the_wire_J_m2": 3.13, "found_by": "learned potentials' searches over translations and the number of the wire's formula units, with the lowest forms relaxed in r²SCAN. The orientation and termination were chosen, and the interface was kept sharp."}, "doubts": ["Some of these results are doubtful; see the notes after them."], "in_the_perfect_crystal": [{"form": "on a site of Co, whose atom it has pushed into a hole", "r²SCAN": {"site_without_the_guest": {"neighbours": "8 Si at a mean 2.30 Å", "Voronoi_volume_A3": 10.6}, "guest_to_the_pushed_atom_A": 4.67, "guest_to_neighbours_A": {"Si": [2.11, 2.12, 2.13, 2.13, 2.23, 2.56, 2.57, 2.62]}, "guest_Voronoi_volume_A3": 10.4, "largest_move_of_the_host_but_for_the_pushed_atom_A": 0.26, "guest_Bader_charge_e": -2.26}}, {"form": "interstitial", "r²SCAN": {"nearest_site_of_the_clean_cell_A": 1.33, "guest_to_neighbours_A": {"Si": [1.74, 1.74], "Co": [1.81, 1.82]}, "guest_Voronoi_volume_A3": 10.2, "largest_move_of_the_host_A": 0.41, "guest_Bader_charge_e": -2.05, "above_the_lowest_eV": 0.9}}], "at_the_interface": [{"form": "interstitial, 1.8 Å from the plane, towards the Ru", "such_places_per_nm2": 3.5, "r²SCAN": {"nearest_site_of_the_clean_cell_A": 1.85, "guest_to_neighbours_A": {"Ru": [1.96, 1.98, 1.98, 2.05, 2.09, 2.13]}, "guest_Voronoi_volume_A3": 8.4, "largest_move_of_the_host_A": 0.14, "guest_Bader_charge_e": -0.89, "segregation_energy_eV": -1.97}}, {"form": "interstitial, 1.7 Å from the plane, towards the Ru", "such_places_per_nm2": 3.5, "r²SCAN": {"nearest_site_of_the_clean_cell_A": 1.58, "guest_to_neighbours_A": {"Ru": [1.94, 1.99, 2.01, 2.13, 2.17]}, "guest_Voronoi_volume_A3": 9.7, "largest_move_of_the_host_A": 0.41, "guest_Bader_charge_e": -0.76, "segregation_energy_eV": -1.5}}, {"form": "interstitial, on the plane", "such_places_per_nm2": 3.5, "r²SCAN": {"nearest_site_of_the_clean_cell_A": 1.39, "guest_to_neighbours_A": {"Si": [1.84], "Ru": [1.87, 1.99, 2.01], "Co": [1.99]}, "guest_Voronoi_volume_A3": 9.1, "largest_move_of_the_host_A": 0.45, "guest_Bader_charge_e": -1.3, "segregation_energy_eV": -1.18}}, {"form": "interstitial, on the plane", "such_places_per_nm2": 3.5, "r²SCAN": {"nearest_site_of_the_clean_cell_A": 1.35, "guest_to_neighbours_A": {"Ru": [1.87, 2.0, 2.03], "Si": [1.88], "Co": [2.01]}, "guest_Voronoi_volume_A3": 9.3, "largest_move_of_the_host_A": 0.55, "guest_Bader_charge_e": -1.21, "segregation_energy_eV": -1.05}}, {"form": "interstitial, on the plane", "such_places_per_nm2": 3.5, "r²SCAN": {"nearest_site_of_the_clean_cell_A": 1.74, "guest_to_neighbours_A": {"Co": [1.87], "Ru": [1.92, 1.99, 2.03], "Si": [2.07, 2.26]}, "guest_Voronoi_volume_A3": 8.9, "largest_move_of_the_host_A": 0.34, "guest_Bader_charge_e": -1.03, "segregation_energy_eV": -0.97}}, {"form": "interstitial, on the plane", "such_places_per_nm2": 3.5, "r²SCAN": {"nearest_site_of_the_clean_cell_A": 1.85, "guest_to_neighbours_A": {"Co": [1.88], "Ru": [1.95, 1.96, 1.97], "Si": [2.22, 2.55, 2.59]}, "guest_Voronoi_volume_A3": 9.0, "largest_move_of_the_host_A": 0.22, "guest_Bader_charge_e": -0.88, "segregation_energy_eV": -0.8}}], "lowest_form": {"segregation_energy_eV": {"r²SCAN": -1.97, "PBEsol": -1.91, "RPBE": -2.04}, "agreement": "The methods agree on the sign. In r²SCAN, PBEsol and RPBE the interface binds the guest. They span 0.13 eV, or 6% of the largest."}, "cohesion": {"method": "The cell is parted between its two materials by 13 Å of vacuum, with a dipole correction, and relaxed. The change in the work of separation is the guest's energy on the faces less that in its lowest form at the interface (Rice and Wang's measure), so a positive one strengthens it and a negative one embrittles it. This is ideal brittle parting, with no plasticity, and it matters only as far as the guest gathers there. r²SCAN relaxed 8 of the potential's forms on the faces. The two materials stay joined at the cell's second interface.", "lab_check": "This sort missed its lab check, of the sign of a guest's effect on adhesion. With the guest in the lowest form that counted on either face, r²SCAN (in some cases r²SCAN+rVV10) had the right sign in 12 of 13 cases where it lowers a measured adhesion, and in 6 of 11 where it raises one (3 of 11 before we found values on oxides' faces unsound, and stopped counting them). With the guest kept on the wire's face those were 9 of 13 and 9 of 11. Most of the measurements are loose, and a bare face can be far more reactive than a real one.", "with_the_guest_on_the_face_of_the_wire": {"form": "added, 0.3 Å beyond the outermost plane of the face of CoSi2, near a site of Co, whose atom it has pushed out", "r²SCAN": {"site_without_the_guest": {"neighbours": "7 Si at a mean 2.28 Å"}, "guest_to_the_pushed_atom_A": 3.37, "guest_off_that_site_A": 0.95, "guest_to_neighbours_A": {"Si": [1.89, 1.9, 1.93]}, "largest_move_of_the_host_but_for_the_pushed_atom_A": 0.39, "guest_Bader_charge_e": -2.26, "change_in_work_function_eV": -0.14}, "at_this_coverage": {"r²SCAN": {"J_m2": 0.17, "percent_of_the_clean_work": 4.4}}}, "with_the_guest_on_the_face_of_the_other_material": {"form": "added, 0.9 Å beyond the outermost plane of the face of Ru", "r²SCAN": {"guest_to_neighbours_A": {"Ru": [1.91, 1.92, 1.92]}, "largest_move_of_the_host_A": 0.13, "guest_Bader_charge_e": -0.69, "change_in_work_function_eV": 0.18, "segregation_energy_eV": -2.6}, "change_in_work_of_separation_eV_per_guest": {"r²SCAN": -0.63, "PBEsol": -0.47, "RPBE": -0.55}, "at_this_coverage": {"r²SCAN": {"J_m2": -0.12, "percent_of_the_clean_work": -3.1}}, "agreement": "The methods agree on the sign. In r²SCAN, PBEsol and RPBE it lowers the work of separation of the interface. They span 0.16 eV, or 25% of the largest."}, "notes_on_the_results": {"doubts": ["The clean CoSi2 parts more easily within itself, so this isn't where the joint would break, and its own atoms may also gain by staying on the other face."]}}, "structure": {"about": "The lowest form at the interface, relaxed in r²SCAN, in Å, from the guest outwards. The interface is normal to z.", "cell": [[9.396, 3.255, 0.0], [-7.517, 6.51, 0.0], [5.638, -1.085, 23.791]], "atoms": "C 0.00 0.00 0.00; Ru -0.04 1.68 -1.01; Ru 1.58 -0.78 -0.89; Ru -1.31 -1.07 -1.03; Ru -1.48 0.68 1.24; Ru 0.16 -1.63 1.29; Ru 1.44 0.92 1.27; Si -1.42 0.67 -2.80; Ru -0.27 3.12 1.29; Ru -2.95 1.36 -0.96; Ru 0.33 -3.33 -0.69; Ru -2.58 -1.88 1.27; Ru 2.78 1.88 -0.80; Ru 3.00 -1.32 1.30; Si 2.16 0.67 -2.74; Si 0.44 -2.38 -2.76; Ru -0.12 1.52 3.38; Ru -1.28 -0.89 3.39; Ru 1.49 -0.68 3.42; Co 0.43 1.76 -3.63; Co -1.36 -1.46 -3.65; Ru -1.63 3.85 -0.81; Ru 3.05 -2.90 -0.76; Ru -4.06 0.40 1.27; Ru -4.03 -1.17 -0.80; Ru 1.15 4.09 -0.66; Ru -2.97 2.88 1.24; Co 2.47 -1.55 -3.24; Ru -2.43 -3.54 -0.76; Ru 2.52 3.32 1.35; Si 0.53 -0.41 -4.34; Ru 1.81 -3.79 1.35; Ru -1.00 -4.09 1.35; Ru 4.10 1.09 1.27; Ru 4.25 -0.43 -1.44; Ru 0.31 -3.15 3.33; Ru -2.79 1.31 3.42; Ru 2.69 1.77 3.40; Si 0.34 3.79 -2.78; Si -3.14 -2.42 -2.72; Co -3.26 1.70 -3.64; Ru 1.03 4.03 3.30; Si -1.43 2.87 -4.33; Ru -4.00 -1.20 3.41; Ru 3.12 -2.89 3.38; Si -3.30 -0.47 -4.33; Ru 4.25 -0.43 3.46; Si -3.17 3.72 -2.72; Si 2.38 2.87 -4.18; Ru 0.11 -1.63 5.42; Si -4.94 0.59 -2.74; Ru 1.34 0.96 5.46; Si -1.37 -3.70 -4.18; Ru -5.66 1.13 -0.65; Ru 5.63 -1.10 1.29; Si 4.25 -0.43 -4.19; Si 0.48 1.74 -5.86; Si -1.39 -1.51 -5.87; Ru -1.40 0.65 6.03; Ru -0.18 3.09 5.42; Ru -2.50 -1.88 5.46; Co -5.21 -1.58 -3.22; Si 2.38 -1.52 -5.67; Ru 2.88 -1.40 5.57; Ru -5.54 1.06 3.29; Co 0.53 -0.45 -6.58; Ru 1.69 -3.89 5.31; Ru -4.13 0.48 5.42; Ru 2.52 3.50 5.31; Si -3.28 1.74 -5.86; Ru 4.09 1.22 5.57; Co 6.11 -1.41 -3.22; Si -5.18 2.82 -4.19; Ru 5.82 -2.69 3.41; Co -1.40 2.88 -6.57; Co -3.32 -0.45 -6.57; Si 0.70 -0.45 7.36; Si -1.39 0.66 -7.30; Co -1.38 -3.73 -6.46; Si 2.40 0.68 -7.27; Ru 6.93 -0.20 3.39; Co 4.25 -0.42 -6.45; Si 0.47 -2.62 -7.31; Si -5.17 -1.52 -5.66; Co -7.02 1.75 -3.06; Ru 4.48 -3.65 5.46; Co 0.38 1.76 7.85; Ru 5.75 -1.14 5.57; Si -1.50 3.01 7.36; Co -1.32 -1.45 7.85; Si -3.39 -0.62 7.36; Si 2.40 2.59 7.39; Si 0.51 3.91 -7.30; Si -3.27 -2.63 -7.27; Si 6.12 -1.49 -5.66; Si 4.24 -0.44 7.37; Si 2.53 -3.55 7.39; Co -3.25 1.63 7.85; Co 2.42 -1.52 8.26; Co -5.20 2.84 -6.47; Si 0.49 -0.44 -8.86; Si -3.31 3.93 -7.27; Si -1.40 0.65 8.83; Si -5.17 0.69 -7.31; Co 0.48 -4.78 7.69; Si -7.03 1.74 -5.62; Si 0.48 -2.64 8.81; Si 2.31 0.64 8.96; Si -1.39 2.83 -8.85; Co 4.21 1.68 8.26; Si -3.29 -0.43 -8.85; Co -7.00 -0.39 -6.46; Si -1.40 -3.69 -8.80; Co -1.40 0.66 -9.58; Si 4.24 -0.43 -8.78; Co 2.37 0.65 -9.56; Co 0.48 -2.62 -9.60; Ru 8.51 -0.92 5.31; Si -5.18 0.66 8.81; Si 4.27 -2.65 8.96; Co 6.09 -1.47 8.26; Co -3.29 -2.61 -9.56; Si 0.46 1.75 10.29; Si 0.49 1.74 -10.31; Si -1.38 -1.51 10.29; Si -1.40 -1.52 -10.31; Si -5.16 2.83 -8.80; Si 2.36 -1.52 -10.36; Si 7.78 -0.37 7.39; Co -3.28 3.93 -9.56; Si 2.36 -1.52 10.49; Si 6.14 0.69 8.96; Co -5.17 0.66 -9.60; Si -3.28 1.71 10.29; Si -3.28 1.75 -10.31; Co -1.40 0.65 11.08; Si -7.03 -0.43 -8.80; Co 0.45 -2.64 11.09; Si 4.24 1.74 10.49; Co 2.32 0.67 11.20; Si -1.40 5.00 -10.36; Si -5.16 -1.52 -10.36; Si -1.40 0.65 -11.86; Si 2.37 0.62 -11.86; Si 0.52 -2.62 -11.89; Si 8.02 -2.60 8.81; Si 6.12 -1.52 10.49; Co -5.17 0.69 11.10; Co 4.24 -2.65 11.20; Si -3.31 -2.61 -11.86; Si -7.03 1.74 -10.38; Co 6.16 0.68 11.20; Si -3.26 3.93 -11.86; Si -5.19 0.63 -11.89; Co -8.90 0.66 -9.60; Co 8.04 -2.62 11.09; Si 9.88 -1.52 10.25; Si -8.92 0.69 -11.89"}, "notes_on_the_results": {"doubts": ["In a form that counts in the perfect crystal, the pushed Co atom lies 4.7 Å from the guest. So they're nearly two separate defects, which in our tests of CoSi2 gained nothing by parting further.", "In its lowest form at the interface the guest has slipped into or just under the first layer of the Ru, and deeper places there may be lower still."]}, "run_times": ["relaxations with the learned potential PET-MAD, which propose the guest's sites, 4 runs (96 to 157 atoms): 152 to 370 s each on 16 vCPUs (AMD EPYC).", "r²SCAN relaxation, 15 runs (96 to 158 atoms): 70 to 850 s each on 8 vCPUs (AMD EPYC, Intel Xeon).", "r²SCAN single point, with a search for lower electronic states, in the DFT code, 3 runs (96 to 97 atoms): 339 to 477 s each on 8 vCPUs (AMD EPYC).", "PBEsol stresses of the perfect crystal, for its lattice, in the DFT code (3 atoms): 6 s on 16 vCPUs (AMD EPYC).", "PBEsol single point, with a search for lower electronic states, in the DFT code, 2 runs (96 to 97 atoms): 151 to 176 s each on 8 vCPUs (AMD EPYC).", "RPBE stresses of the perfect crystal, for its lattice, in the DFT code (3 atoms): 6 s on 16 vCPUs (AMD EPYC).", "RPBE single point, with a search for lower electronic states, in the DFT code, 2 runs (96 to 97 atoms): 135 to 163 s each on 8 vCPUs (AMD EPYC).", "r²SCAN single point, with a search for lower electronic states, in the DFT code, 9 runs (157 to 158 atoms): 688 to 5,134 s each on 16 vCPUs (AMD EPYC, Intel Xeon).", "PBEsol single point, with a search for lower electronic states, in the DFT code, 4 runs (157 to 158 atoms): 587 to 1,049 s each on 16 vCPUs (Intel Xeon).", "PBEsol single point, with a search for lower electronic states, in the DFT code (157 atoms): 26 s on one H200.", "RPBE single point, with a search for lower electronic states, in the DFT code, 3 runs (157 to 158 atoms): 361 to 1,054 s each on 16 vCPUs (AMD EPYC, Intel Xeon).", "RPBE single point, with a search for lower electronic states, in the DFT code (157 atoms): 28 s on one H200.", "r²SCAN relaxation (157 atoms): 15 s on one H200.", "r²SCAN relaxation, 7 runs (157 to 158 atoms): 271 to 2,282 s each on 16 vCPUs (AMD EPYC, Intel Xeon).", "r²SCAN relaxation, 7 runs (157 to 158 atoms): 17 to 24 s each on one H100.", "r²SCAN single point, with a search for lower electronic states, in the DFT code, 2 runs (158 atoms): 76 to 79 s each on one H100.", "RPBE single point, with a search for lower electronic states, in the DFT code, 2 runs (158 atoms): 29 to 37 s each on one H100.", "PBEsol single point, with a search for lower electronic states, in the DFT code (158 atoms): 31 s on one H100."]}